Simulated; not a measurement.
{"series": "on α-cristobalite SiO₂(101) with 4.9 single silanols per nm²: first SiH₂L₂ binds at O–H and loses L as HL; and in this step NH₃ replaces the grafted group's L with NH₂, releasing HL", "what_changes": "the ligand L", "about": "These values are gathered from the members' own records, and the series may have further members that aren't given here. A pair of members is compared in the methods that have both. The methods disagree on it if two put it in opposite orders, each by more than any stated margin, and it's otherwise too close to tell if one is within that margin. Signs are counted likewise. A percentage is null where the mean size is within the margin. Agreement between methods doesn't show that they're right.", "quantities": [{"quantity": "the barrier from the lowest earlier minimum on the surface to the saddle, in eV", "methods_and_checks": ["Plane-wave PAW DFT on slabs in VASP 6.6.1, with no zero-point terms. A learned potential proposed the structures, r²SCAN+rVV10 converged them, and any other method is a single point on those. This sort of step missed our check against measurements. Against 4 measured apparent activation energies, of silanes with silica's OH and of water with Al–CH₃, with zero-point terms added, r²SCAN+rVV10 was off by 0.27 eV on average (31% of their mean size), and too low in 2. On the same structures the error was 0.26 eV (30%) in HSE06-D3(BJ), 0.28 eV (33%) in rev-vdW-DF2, 0.48 eV (56%) in RPBE. Of 5 differences over 0.3 eV between those cases, r²SCAN+rVV10 had the right sign in 3, and was off by 0.45 eV (55%) on average. One reference was measured in supercritical CO₂, and one is our slope through two measured rates. No barrier of a metal precursor, or on a nitride, was checked. As a rough test of energies, one molecule's ligand exchanges in r²SCAN+rVV10 released this share of a whole cycle's measured heat, which includes the film's condensation: 72% for Al₂O₃. These checks, and any counts of repeated searches, are from calculations in our DFT code, another code. On our DFT code's structures for 81 cases, VASP's barriers and energies differed from that code's by a mean 0.016 eV in r²SCAN+rVV10 (1.4% of their mean size), by 0.009 eV or less in HSE06-D3(BJ) and RPBE (under 1%), and by 0.031 eV in rev-vdW-DF2 (3%). In the 38 quickest of 64 cases that were repeated whole, r²SCAN+rVV10's values differed by a median 0.013 eV (1%). But three of those searches ended with another path or site, and had values up to fourfold, or 1.5 eV, apart. RPBE has no dispersion term, so can put a state that dispersion binds, as it does a large adsorbed molecule, far too high. The methods' agreement is therefore also counted without it. A value “on a cluster” is a hybrid's on the slab, corrected to the named method on a cluster that is cut from it, and so isn't independent of that hybrid's."], "members": [{"member": "NMe₂", "note": "Its own record lists a doubt.", "r²SCAN+rVV10": 0.69, "CCSD(T) on a cluster": 0.81, "HSE06-D3(BJ)": 0.76, "rev-vdW-DF2": 0.72, "RPBE": 1.0, "ωB97M-V on a cluster": 0.81}, {"member": "SiH₃", "note": "Its own record lists a doubt.", "r²SCAN+rVV10": 1.64, "CCSD(T) on a cluster": 1.75, "HSE06-D3(BJ)": 1.58, "rev-vdW-DF2": 1.63, "RPBE": 1.71, "ωB97M-V on a cluster": 1.64}], "agreement": {"margin": 0.03, "all methods but CCSD(T) on a cluster and RPBE and ωB97M-V on a cluster": {"on_each_member's_sign": {"agree": 2, "disagree": 0}, "on_each_pair's_order": {"agree": 1, "disagree": 0}}, "all methods": {"on_each_member's_sign": {"agree": 2, "disagree": 0}, "on_each_pair's_order": {"agree": 1, "disagree": 0}}, "HSE06-D3(BJ) against r²SCAN+rVV10": {"on_each_member's_sign": {"agree": 2, "disagree": 0}, "on_each_pair's_order": {"agree": 1, "disagree": 0}, "mean_difference": 0.005, "mean_absolute_difference_as_percent_of_the_mean_size": 5.6, "mean_absolute_difference_in_changes_between_members_as_percent_of_their_mean_size": 13.7}, "rev-vdW-DF2 against r²SCAN+rVV10": {"on_each_member's_sign": {"agree": 2, "disagree": 0}, "on_each_pair's_order": {"agree": 1, "disagree": 0}, "mean_difference": 0.01, "mean_absolute_difference_as_percent_of_the_mean_size": 1.7, "mean_absolute_difference_in_changes_between_members_as_percent_of_their_mean_size": 4.2}, "CCSD(T) on a cluster against r²SCAN+rVV10": {"on_each_member's_sign": {"agree": 2, "disagree": 0}, "on_each_pair's_order": {"agree": 1, "disagree": 0}, "mean_difference": 0.115, "mean_absolute_difference_as_percent_of_the_mean_size": 9.9, "mean_absolute_difference_in_changes_between_members_as_percent_of_their_mean_size": 1.1}, "RPBE against r²SCAN+rVV10": {"on_each_member's_sign": {"agree": 2, "disagree": 0}, "on_each_pair's_order": {"agree": 1, "disagree": 0}, "mean_difference": 0.19, "mean_absolute_difference_as_percent_of_the_mean_size": 16.3, "mean_absolute_difference_in_changes_between_members_as_percent_of_their_mean_size": 25.3}, "ωB97M-V on a cluster against r²SCAN+rVV10": {"on_each_member's_sign": {"agree": 2, "disagree": 0}, "on_each_pair's_order": {"agree": 1, "disagree": 0}, "mean_difference": 0.06, "mean_absolute_difference_as_percent_of_the_mean_size": 5.2, "mean_absolute_difference_in_changes_between_members_as_percent_of_their_mean_size": 12.6}}}, {"quantity": "the largest rise on the whole way from the reactants to the products, any desorption included, in eV", "methods_and_checks": ["Plane-wave PAW DFT on slabs in VASP 6.6.1, with no zero-point terms. A learned potential proposed the structures, r²SCAN+rVV10 converged them, and any other method is a single point on those. This sort of step missed our check against measurements. Against 4 measured apparent activation energies, of silanes with silica's OH and of water with Al–CH₃, with zero-point terms added, r²SCAN+rVV10 was off by 0.27 eV on average (31% of their mean size), and too low in 2. On the same structures the error was 0.26 eV (30%) in HSE06-D3(BJ), 0.28 eV (33%) in rev-vdW-DF2, 0.48 eV (56%) in RPBE. Of 5 differences over 0.3 eV between those cases, r²SCAN+rVV10 had the right sign in 3, and was off by 0.45 eV (55%) on average. One reference was measured in supercritical CO₂, and one is our slope through two measured rates. No barrier of a metal precursor, or on a nitride, was checked. As a rough test of energies, one molecule's ligand exchanges in r²SCAN+rVV10 released this share of a whole cycle's measured heat, which includes the film's condensation: 72% for Al₂O₃. These checks, and any counts of repeated searches, are from calculations in our DFT code, another code. On our DFT code's structures for 81 cases, VASP's barriers and energies differed from that code's by a mean 0.016 eV in r²SCAN+rVV10 (1.4% of their mean size), by 0.009 eV or less in HSE06-D3(BJ) and RPBE (under 1%), and by 0.031 eV in rev-vdW-DF2 (3%). In the 38 quickest of 64 cases that were repeated whole, r²SCAN+rVV10's values differed by a median 0.013 eV (1%). But three of those searches ended with another path or site, and had values up to fourfold, or 1.5 eV, apart. RPBE has no dispersion term, so can put a state that dispersion binds, as it does a large adsorbed molecule, far too high. The methods' agreement is therefore also counted without it. A value “on a cluster” is a hybrid's on the slab, corrected to the named method on a cluster that is cut from it, and so isn't independent of that hybrid's."], "members": [{"member": "NMe₂", "note": "Its own record lists a doubt.", "r²SCAN+rVV10": 0.77, "CCSD(T) on a cluster": 0.81, "HSE06-D3(BJ)": 0.76, "rev-vdW-DF2": 0.78, "RPBE": 1.0, "ωB97M-V on a cluster": 0.81}, {"member": "SiH₃", "note": "Its own record lists a doubt.", "r²SCAN+rVV10": 1.64, "CCSD(T) on a cluster": 1.75, "HSE06-D3(BJ)": 1.58, "rev-vdW-DF2": 1.63, "RPBE": 1.71, "ωB97M-V on a cluster": 1.64}], "agreement": {"margin": 0.03, "all methods but CCSD(T) on a cluster and RPBE and ωB97M-V on a cluster": {"on_each_member's_sign": {"agree": 2, "disagree": 0}, "on_each_pair's_order": {"agree": 1, "disagree": 0}}, "all methods": {"on_each_member's_sign": {"agree": 2, "disagree": 0}, "on_each_pair's_order": {"agree": 1, "disagree": 0}}, "HSE06-D3(BJ) against r²SCAN+rVV10": {"on_each_member's_sign": {"agree": 2, "disagree": 0}, "on_each_pair's_order": {"agree": 1, "disagree": 0}, "mean_difference": -0.035, "mean_absolute_difference_as_percent_of_the_mean_size": 2.9, "mean_absolute_difference_in_changes_between_members_as_percent_of_their_mean_size": 5.7}, "rev-vdW-DF2 against r²SCAN+rVV10": {"on_each_member's_sign": {"agree": 2, "disagree": 0}, "on_each_pair's_order": {"agree": 1, "disagree": 0}, "mean_difference": 0.0, "mean_absolute_difference_as_percent_of_the_mean_size": 0.8, "mean_absolute_difference_in_changes_between_members_as_percent_of_their_mean_size": 2.3}, "CCSD(T) on a cluster against r²SCAN+rVV10": {"on_each_member's_sign": {"agree": 2, "disagree": 0}, "on_each_pair's_order": {"agree": 1, "disagree": 0}, "mean_difference": 0.075, "mean_absolute_difference_as_percent_of_the_mean_size": 6.2, "mean_absolute_difference_in_changes_between_members_as_percent_of_their_mean_size": 8.0}, "RPBE against r²SCAN+rVV10": {"on_each_member's_sign": {"agree": 2, "disagree": 0}, "on_each_pair's_order": {"agree": 1, "disagree": 0}, "mean_difference": 0.15, "mean_absolute_difference_as_percent_of_the_mean_size": 12.4, "mean_absolute_difference_in_changes_between_members_as_percent_of_their_mean_size": 18.4}, "ωB97M-V on a cluster against r²SCAN+rVV10": {"on_each_member's_sign": {"agree": 2, "disagree": 0}, "on_each_pair's_order": {"agree": 1, "disagree": 0}, "mean_difference": 0.02, "mean_absolute_difference_as_percent_of_the_mean_size": 1.7, "mean_absolute_difference_in_changes_between_members_as_percent_of_their_mean_size": 4.6}}}, {"quantity": "the saddle's energy from the gas, in eV", "methods_and_checks": ["Plane-wave PAW DFT on slabs in VASP 6.6.1, with no zero-point terms. A learned potential proposed the structures, r²SCAN+rVV10 converged them, and any other method is a single point on those. This sort of step missed our check against measurements. Against 4 measured apparent activation energies, of silanes with silica's OH and of water with Al–CH₃, with zero-point terms added, r²SCAN+rVV10 was off by 0.27 eV on average (31% of their mean size), and too low in 2. On the same structures the error was 0.26 eV (30%) in HSE06-D3(BJ), 0.28 eV (33%) in rev-vdW-DF2, 0.48 eV (56%) in RPBE. Of 5 differences over 0.3 eV between those cases, r²SCAN+rVV10 had the right sign in 3, and was off by 0.45 eV (55%) on average. One reference was measured in supercritical CO₂, and one is our slope through two measured rates. No barrier of a metal precursor, or on a nitride, was checked. As a rough test of energies, one molecule's ligand exchanges in r²SCAN+rVV10 released this share of a whole cycle's measured heat, which includes the film's condensation: 72% for Al₂O₃. These checks, and any counts of repeated searches, are from calculations in our DFT code, another code. On our DFT code's structures for 81 cases, VASP's barriers and energies differed from that code's by a mean 0.016 eV in r²SCAN+rVV10 (1.4% of their mean size), by 0.009 eV or less in HSE06-D3(BJ) and RPBE (under 1%), and by 0.031 eV in rev-vdW-DF2 (3%). In the 38 quickest of 64 cases that were repeated whole, r²SCAN+rVV10's values differed by a median 0.013 eV (1%). But three of those searches ended with another path or site, and had values up to fourfold, or 1.5 eV, apart. RPBE has no dispersion term, so can put a state that dispersion binds, as it does a large adsorbed molecule, far too high. The methods' agreement is therefore also counted without it. A value “on a cluster” is a hybrid's on the slab, corrected to the named method on a cluster that is cut from it, and so isn't independent of that hybrid's."], "members": [{"member": "NMe₂", "note": "Its own record lists a doubt.", "r²SCAN+rVV10": 0.04, "CCSD(T) on a cluster": 0.24, "HSE06-D3(BJ)": 0.11, "rev-vdW-DF2": 0.09, "RPBE": 0.65, "ωB97M-V on a cluster": 0.22}, {"member": "SiH₃", "note": "Its own record lists a doubt.", "r²SCAN+rVV10": 0.85, "CCSD(T) on a cluster": 1.0, "HSE06-D3(BJ)": 0.82, "rev-vdW-DF2": 0.87, "RPBE": 1.3, "ωB97M-V on a cluster": 0.89}], "agreement": {"margin": 0.03, "all methods but CCSD(T) on a cluster and RPBE and ωB97M-V on a cluster": {"on_each_member's_sign": {"agree": 2, "disagree": 0}, "on_each_pair's_order": {"agree": 1, "disagree": 0}}, "all methods": {"on_each_member's_sign": {"agree": 2, "disagree": 0}, "on_each_pair's_order": {"agree": 1, "disagree": 0}}, "HSE06-D3(BJ) against r²SCAN+rVV10": {"on_each_member's_sign": {"agree": 2, "disagree": 0}, "on_each_pair's_order": {"agree": 1, "disagree": 0}, "mean_difference": 0.02, "mean_absolute_difference_as_percent_of_the_mean_size": 11.2, "mean_absolute_difference_in_changes_between_members_as_percent_of_their_mean_size": 12.3}, "rev-vdW-DF2 against r²SCAN+rVV10": {"on_each_member's_sign": {"agree": 2, "disagree": 0}, "on_each_pair's_order": {"agree": 1, "disagree": 0}, "mean_difference": 0.035, "mean_absolute_difference_as_percent_of_the_mean_size": 7.9, "mean_absolute_difference_in_changes_between_members_as_percent_of_their_mean_size": 3.7}, "CCSD(T) on a cluster against r²SCAN+rVV10": {"on_each_member's_sign": {"agree": 2, "disagree": 0}, "on_each_pair's_order": {"agree": 1, "disagree": 0}, "mean_difference": 0.175, "mean_absolute_difference_as_percent_of_the_mean_size": 39.3, "mean_absolute_difference_in_changes_between_members_as_percent_of_their_mean_size": 6.2}, "RPBE against r²SCAN+rVV10": {"on_each_member's_sign": {"agree": 2, "disagree": 0}, "on_each_pair's_order": {"agree": 1, "disagree": 0}, "mean_difference": 0.53, "mean_absolute_difference_as_percent_of_the_mean_size": 119.1, "mean_absolute_difference_in_changes_between_members_as_percent_of_their_mean_size": 19.8}, "ωB97M-V on a cluster against r²SCAN+rVV10": {"on_each_member's_sign": {"agree": 2, "disagree": 0}, "on_each_pair's_order": {"agree": 1, "disagree": 0}, "mean_difference": 0.11, "mean_absolute_difference_as_percent_of_the_mean_size": 24.7, "mean_absolute_difference_in_changes_between_members_as_percent_of_their_mean_size": 17.3}}}, {"quantity": "the adsorption energy, in eV", "methods_and_checks": ["Plane-wave PAW DFT on slabs in VASP 6.6.1, with no zero-point terms. A learned potential proposed the structures, r²SCAN+rVV10 converged them, and any other method is a single point on those. This sort of step missed our check against measurements. Against 4 measured apparent activation energies, of silanes with silica's OH and of water with Al–CH₃, with zero-point terms added, r²SCAN+rVV10 was off by 0.27 eV on average (31% of their mean size), and too low in 2. On the same structures the error was 0.26 eV (30%) in HSE06-D3(BJ), 0.28 eV (33%) in rev-vdW-DF2, 0.48 eV (56%) in RPBE. Of 5 differences over 0.3 eV between those cases, r²SCAN+rVV10 had the right sign in 3, and was off by 0.45 eV (55%) on average. One reference was measured in supercritical CO₂, and one is our slope through two measured rates. No barrier of a metal precursor, or on a nitride, was checked. As a rough test of energies, one molecule's ligand exchanges in r²SCAN+rVV10 released this share of a whole cycle's measured heat, which includes the film's condensation: 72% for Al₂O₃. These checks, and any counts of repeated searches, are from calculations in our DFT code, another code. On our DFT code's structures for 81 cases, VASP's barriers and energies differed from that code's by a mean 0.016 eV in r²SCAN+rVV10 (1.4% of their mean size), by 0.009 eV or less in HSE06-D3(BJ) and RPBE (under 1%), and by 0.031 eV in rev-vdW-DF2 (3%). In the 38 quickest of 64 cases that were repeated whole, r²SCAN+rVV10's values differed by a median 0.013 eV (1%). But three of those searches ended with another path or site, and had values up to fourfold, or 1.5 eV, apart. RPBE has no dispersion term, so can put a state that dispersion binds, as it does a large adsorbed molecule, far too high. The methods' agreement is therefore also counted without it. A value “on a cluster” is a hybrid's on the slab, corrected to the named method on a cluster that is cut from it, and so isn't independent of that hybrid's."], "members": [{"member": "NMe₂", "note": "Its own record lists a doubt.", "r²SCAN+rVV10": -0.65, "CCSD(T) on a cluster": -0.57, "HSE06-D3(BJ)": -0.65, "rev-vdW-DF2": -0.63, "RPBE": -0.34, "ωB97M-V on a cluster": -0.59}, {"member": "SiH₃", "note": "Its own record lists a doubt.", "r²SCAN+rVV10": -0.79, "CCSD(T) on a cluster": -0.75, "HSE06-D3(BJ)": -0.76, "rev-vdW-DF2": -0.77, "RPBE": -0.41, "ωB97M-V on a cluster": -0.75}], "agreement": {"margin": 0.03, "all methods but CCSD(T) on a cluster and RPBE and ωB97M-V on a cluster": {"on_each_member's_sign": {"agree": 2, "disagree": 0}, "on_each_pair's_order": {"agree": 1, "disagree": 0}}, "all methods": {"on_each_member's_sign": {"agree": 2, "disagree": 0}, "on_each_pair's_order": {"agree": 1, "disagree": 0}}, "HSE06-D3(BJ) against r²SCAN+rVV10": {"on_each_member's_sign": {"agree": 2, "disagree": 0}, "on_each_pair's_order": {"agree": 1, "disagree": 0}, "mean_difference": 0.015, "mean_absolute_difference_as_percent_of_the_mean_size": 2.1, "mean_absolute_difference_in_changes_between_members_as_percent_of_their_mean_size": 21.4}, "rev-vdW-DF2 against r²SCAN+rVV10": {"on_each_member's_sign": {"agree": 2, "disagree": 0}, "on_each_pair's_order": {"agree": 1, "disagree": 0}, "mean_difference": 0.02, "mean_absolute_difference_as_percent_of_the_mean_size": 2.8, "mean_absolute_difference_in_changes_between_members_as_percent_of_their_mean_size": 0.0}, "CCSD(T) on a cluster against r²SCAN+rVV10": {"on_each_member's_sign": {"agree": 2, "disagree": 0}, "on_each_pair's_order": {"agree": 1, "disagree": 0}, "mean_difference": 0.06, "mean_absolute_difference_as_percent_of_the_mean_size": 8.3, "mean_absolute_difference_in_changes_between_members_as_percent_of_their_mean_size": 28.6}, "RPBE against r²SCAN+rVV10": {"on_each_member's_sign": {"agree": 2, "disagree": 0}, "on_each_pair's_order": {"agree": 1, "disagree": 0}, "mean_difference": 0.345, "mean_absolute_difference_as_percent_of_the_mean_size": 47.9, "mean_absolute_difference_in_changes_between_members_as_percent_of_their_mean_size": 50.0}, "ωB97M-V on a cluster against r²SCAN+rVV10": {"on_each_member's_sign": {"agree": 2, "disagree": 0}, "on_each_pair's_order": {"agree": 1, "disagree": 0}, "mean_difference": 0.05, "mean_absolute_difference_as_percent_of_the_mean_size": 6.9, "mean_absolute_difference_in_changes_between_members_as_percent_of_their_mean_size": 14.3}}}, {"quantity": "the reaction energy, in eV", "methods_and_checks": ["Plane-wave PAW DFT on slabs in VASP 6.6.1, with no zero-point terms. A learned potential proposed the structures, r²SCAN+rVV10 converged them, and any other method is a single point on those. This sort of step missed our check against measurements. Against 4 measured apparent activation energies, of silanes with silica's OH and of water with Al–CH₃, with zero-point terms added, r²SCAN+rVV10 was off by 0.27 eV on average (31% of their mean size), and too low in 2. On the same structures the error was 0.26 eV (30%) in HSE06-D3(BJ), 0.28 eV (33%) in rev-vdW-DF2, 0.48 eV (56%) in RPBE. Of 5 differences over 0.3 eV between those cases, r²SCAN+rVV10 had the right sign in 3, and was off by 0.45 eV (55%) on average. One reference was measured in supercritical CO₂, and one is our slope through two measured rates. No barrier of a metal precursor, or on a nitride, was checked. As a rough test of energies, one molecule's ligand exchanges in r²SCAN+rVV10 released this share of a whole cycle's measured heat, which includes the film's condensation: 72% for Al₂O₃. These checks, and any counts of repeated searches, are from calculations in our DFT code, another code. On our DFT code's structures for 81 cases, VASP's barriers and energies differed from that code's by a mean 0.016 eV in r²SCAN+rVV10 (1.4% of their mean size), by 0.009 eV or less in HSE06-D3(BJ) and RPBE (under 1%), and by 0.031 eV in rev-vdW-DF2 (3%). In the 38 quickest of 64 cases that were repeated whole, r²SCAN+rVV10's values differed by a median 0.013 eV (1%). But three of those searches ended with another path or site, and had values up to fourfold, or 1.5 eV, apart. RPBE has no dispersion term, so can put a state that dispersion binds, as it does a large adsorbed molecule, far too high. The methods' agreement is therefore also counted without it. A value “on a cluster” is a hybrid's on the slab, corrected to the named method on a cluster that is cut from it, and so isn't independent of that hybrid's."], "members": [{"member": "NMe₂", "note": "Its own record lists a doubt.", "r²SCAN+rVV10": 0.01, "HSE06-D3(BJ)": 0.0, "rev-vdW-DF2": 0.06, "RPBE": -0.22}, {"member": "SiH₃", "note": "Its own record lists a doubt.", "r²SCAN+rVV10": -1.01, "HSE06-D3(BJ)": -0.85, "rev-vdW-DF2": -0.92, "RPBE": -0.88}], "agreement": {"margin": 0.03, "all methods but RPBE": {"on_each_member's_sign": {"agree": 1, "disagree": 0, "too_close_to_tell": 1}, "on_each_pair's_order": {"agree": 1, "disagree": 0}}, "all methods": {"on_each_member's_sign": {"agree": 1, "disagree": 1}, "on_each_pair's_order": {"agree": 1, "disagree": 0}}, "HSE06-D3(BJ) against r²SCAN+rVV10": {"on_each_member's_sign": {"agree": 1, "disagree": 0, "too_close_to_tell": 1}, "on_each_pair's_order": {"agree": 1, "disagree": 0}, "mean_difference": 0.075, "mean_absolute_difference_as_percent_of_the_mean_size": 16.7, "mean_absolute_difference_in_changes_between_members_as_percent_of_their_mean_size": 16.7}, "rev-vdW-DF2 against r²SCAN+rVV10": {"on_each_member's_sign": {"agree": 1, "disagree": 0, "too_close_to_tell": 1}, "on_each_pair's_order": {"agree": 1, "disagree": 0}, "mean_difference": 0.07, "mean_absolute_difference_as_percent_of_the_mean_size": 13.7, "mean_absolute_difference_in_changes_between_members_as_percent_of_their_mean_size": 3.9}, "RPBE against r²SCAN+rVV10": {"on_each_member's_sign": {"agree": 1, "disagree": 0, "too_close_to_tell": 1}, "on_each_pair's_order": {"agree": 1, "disagree": 0}, "mean_difference": -0.05, "mean_absolute_difference_as_percent_of_the_mean_size": 35.3, "mean_absolute_difference_in_changes_between_members_as_percent_of_their_mean_size": 35.3}}}]}